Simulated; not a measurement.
{"formula": "Pd2NbGa", "space_group": "P4/mmm", "property": "electric field gradients and quadrupole couplings", "method": {"name": "r²SCAN", "program": "our DFT code", "known_error": "In our tests on 74 crystals, 83 quadrupole couplings of various elements lay typically 10% from the measured ones, and within 25% four times in five, though small ones can be far off."}, "notes": ["The gradients are for atoms at rest. Vzz is the tensor's principal value of largest size. A coupling is the size of eQVzz/h, for the isotope's tabulated quadrupole moment Q (Stone, IAEA, INDC(NDS)-0833, 2021).", "The gradient at Pd is what is left of large parts that cancel. In our repeats of gradients over 0.3 × 10²¹ V/m² that passed our other checks, our DFT code's and VASP's sizes differed by over a quarter at 3 of 36 sites of Pd and 12 of 55 of Pt."], "caution": "Some of these results are doubtful; see the notes after them.", "values": {"sites": {"Pd": {"Vzz_1e21_V_per_m2": 1.9, "asymmetry": 0.0, "isotope": "105Pd", "quadrupole_coupling_size_MHz": 30.3, "highest_NQR_line_MHz": 9.09}, "Nb": {"Vzz_1e21_V_per_m2": -2.06, "asymmetry": 0.0, "isotope": "93Nb", "quadrupole_coupling_size_MHz": 16.0, "highest_NQR_line_MHz": 2.66}, "Ga": {"Vzz_1e21_V_per_m2": -2.05, "asymmetry": 0.0, "Vzz_axis": "along c", "isotope": "69Ga", "quadrupole_coupling_size_MHz": 8.5, "highest_NQR_line_MHz": 4.25}}}, "structure": {"cell": {"a": 2.87, "c": 7.396}, "sites": [["Pd", "2g", 0, 0, 0.2761], ["Nb", "1c", 0.5, 0.5, 0], ["Ga", "1d", 0.5, 0.5, 0.5]], "relaxed_in": "r²SCAN", "starting_structure": "a calculated one from the Alexandria database"}, "ground_state": {"method": "r²SCAN", "program": "our DFT code", "energy_above_hull_meV_per_atom": 74, "magnetic_order": "none"}, "notes_on_the_results": {"notes": ["By Löwdin's projections, Ga's p orbital along the axis of Vzz holds 0.85 electrons, and the two across it 0.73 each on average. These counts move charge from anions to cations, so they compare only between sites with like neighbours, and to about 0.03 electron. In our tests an imbalance of under 0.2 electron followed the gradient poorly.", "At Pd and Nb, a coarser mesh of k-points may change the gradient by up to a quarter, or by 0.04 × 10²¹ V/m² where it is small."]}, "run_times": {"this_property": ["Our DFT code, r²SCAN single point with electric field gradients (4 atoms, 16,820 k-points): 18 s on 16 vCPUs (AMD EPYC).", "Our DFT code, r²SCAN single point with electric field gradients (4 atoms, 6,272 k-points): 20 s on 4 vCPUs (AMD EPYC).", "Our DFT code, r²SCAN single point (4 atoms, 3,468 k-points): 17 s on 4 vCPUs (AMD EPYC).", "Together these used 7.3 vCPU-minutes."]}}